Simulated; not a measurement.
{"film": "MoSi2", "face": "tetragonal MoSi₂(112)", "precursor": "MoF5", "co_reactants": ["Si2H6"], "about": "A calculated cycle of thermal atomic layer deposition (ALD), in growth on one face of the film itself, so it says nothing of nucleation on another material. Its values are calculated, and use a measurement only where they say so. The precursor and the process may never have been tried, and volatility wasn't calculated. * marks an adsorbed species, (g) a gas and (s) a solid. Formulas show which atoms are joined, and no multiple bonds.", "caveat": "In rev-vdW-DF2's tests of this slab with Cl, CO and an adatom, a finer k-mesh than the energies' moved an energy of adsorption by up to 0.02 eV (1.8%), a wider cell (where the site was the same) by 0.03 eV (2.3%), and more held layers by 0.09 eV (7.4%), where the percentages are of those energies' mean size. Its outer atoms shift off their symmetric places, in patterns that lie within 0.02 eV a cell of one another. The film is taken to be this form of the crystal, though it may grow in another, or be amorphous.", "series": ["Thermal ALD on tetragonal MoSi₂(112) with Si2H6, in which the metal's precursor changes", "Thermal ALD on tetragonal MoSi₂(112) from MoF5, in which the co-reactant changes", "Thermal ALD from MoF5 and Si2H6, in which the film or its face changes"], "conditions": "MoF5 at 10 Pa for 2 s, then Si2H6 at 100 Pa for 10 s, each followed by 5 s in vacuum. Single MoF5 units are in equilibrium with larger molecules, which are taken to land as such units with no barrier.", "method": {"slab": "The slab was cut from the crystal at rev-vdW-DF2's lattice (a = 3.215, c = 7.867 Å), and is 8.3 Å thick, with its lowest 57% of atoms held and Si outermost. In rev-vdW-DF2 it had the lowest surface energy of 19 endings of 9 low-index faces that aren't polar, each in its smallest cell, at chemical potentials midway between those of the film's equilibria with its two neighbouring solids.", "dft": "Plane-wave PAW DFT in our DFT code. Each adsorbed fragment and each step was calculated alone on a slab about 11 to 14 Å wide. Learned potentials proposed poses and paths, and rev-vdW-DF2 gave the structures and the adsorbates' harmonic vibrations. r²SCAN+rVV10, optB88-vdW and RPBE are single points on those. optB88-vdW is close kin to rev-vdW-DF2, so their agreement shows little. RPBE has no dispersion, and can leave a molecule unbound on those structures, which acts as a false barrier to its landing, so its kinetics means little for bulky precursors.", "network": "The steps were listed by rule: the loss of each ligand, the scissions of small fragments, chosen transfers of H and of ligands, and the ways to volatile products. A step outside that list may be faster. A metal complex or silane that any of our cycles doses is taken only in the pose in which it lands, even where a step makes it on the face. Some have a form that is lower by 0.2 to about 2 eV, so such a step can be far too slow.", "rates": "Harmonic transition-state theory, on the adsorbates' own modes less a saddle's lowest, with those under 50 cm⁻¹ raised to that, and ideal gases with their full entropy. There's no tunnelling, and equivalent paths count once. Diffusion and a molecule's landing in its adsorbed state are assumed to have no barrier. An atom joins or leaves a solid, with no barrier, as a bare adatom. On a flat face a lone one usually lies well above the solid, so the last ligand may leave more easily at a real step or island. A metal atom can also do so with one of the face's O, as at a kink, and in a further run with one halogen. Either can give etching, which may or may not be real. Where DFT's layers of a compound film's own elements, or of Al or Zn, gather into islands, atoms also pass straight between those and the solids, which can speed etching as well as growth, though a step's values are a lone adatom's. Other atoms first have to leave theirs.", "simulation": "Our own mean-field rate equations, with 15 sites a nm² and nothing fitted to measurements, ran from the clean face for up to 100 cycles. Residues can go on building up for thousands, so even a growth that isn't marked as still changing may later fall, or stop. By-products never return, one with a metal, Si or B but no C or H leaves no faster than its vapour pressure in that functional allows (where it isn't also a reactant, and the calculated solids and 100 Pa of O2 can make it up; RPBE's is often many powers of ten above the others', and can give false etching), and the face keeps its structure. In a cycle, residues stay on top and block the face, and a solid that their chemical potentials favour is only noted. The precursor was also run by itself, on the steps that all its cycles on this face share, and once more with its metal's carbides, nitrides, oxides and phosphides free to grow and one atomic layer of the film within reach. Any carbon of its own can also become graphite, with no barrier, in a third such run, and in no other. In those three its own O, and its N except on a nitride, are crowded as its other fragments are. No other solid has a surface of its own, so the model can miss the growth of an oxide that ends a real window. The cycles ended sooner only where they repeated exactly, or were very slow to integrate. Any others are marked as still changing if their deposit varied by over 5% plus 0.005 atoms a nm² in the last 30, unless they swing. A swing's mean can depend on the time steps. The metal and each calculated compound of the film's two elements can grow, with no barrier to nucleation or to mixing, though a bare metal atom reaches a compound only through its pure solid, and one atomic layer of the earlier film can react in each cycle, or in the whole of a reactant's run by itself. Many windows rest on that depth. Si or B that nothing takes up stays adsorbed, so its dose limits itself by assumption. Bare foreign adatoms that are under 1e-20 a site name no solid, unless the face also holds islands of them, or bare carbon chains.", "crowding": "A fragment's binding weakens as in DFT's layers of it, or of one with the same two or more atoms other than H, and steeply beyond the densest, which a small cell can make too sharp for a large ligand. Any other, and NH3, is raised by the layer's spreading pressure times its van der Waals footprint, and if it's volatile by at most its binding. Any attraction in DFT's layers is left out, unless single atoms gather into islands. A gas with a calculated vapour pressure counts as volatile above 1e-4 Pa, a sharp switch that can itself start or stop the growth. Only this cycle's own layers lend their curves, so another cycle on this face may crowd the same fragment differently. A molecule that may lie on top of the layer takes almost no room, so one that evaporates slowly can pile up past a layer. A metal complex's saddle is raised as its reactants are, and any other by the mean of its two sides. There are no hydrogen bonds between unlike species, so NH3 and H2O are hindered too much. In 5678 of our rev-vdW-DF2 calculations of a fragment or a saddle in a layer of another, made after this rule was chosen, the mean rise was 0.52 eV, and 0.80 eV by this rule, whose mean error was 0.50 eV (77% of the rises' mean size). 40% of those layers were of O, CO, Cl or F, and 75% on pure metals. A full layer can jam, since a step's products need their whole size in it, which can give a false lack of growth. Growth can be very sensitive to those sizes: making one residue 7% smaller cut one cycle's a hundredfold, and giving fragments that differ only in H their own sizes, in place of one, moved some onsets by over 200 K, in several functionals alike. The model also assumes that H crowds only H, that bare metal atoms crowd only each other, that a co-reactant's own O, N, halogen, Si, B, Al or Zn species crowd only each other (but for O beside a halide or oxide precursor), and that all the rest crowd each other. In DFT's layers those groups do crowd each other. The assumption stands in for a real layer's defects and for reactions on top of it, so the groups' amounts can add up to more than a real face holds. One further run has a single group."}, "checks_against_measurements": ["This model missed our pass mark against published processes (70% of each outcome right, and temperatures within 50 K, better than guessing their median and 75% in order). So did an earlier version, whose cases guided its changes. It ran at its own doses, on flat faces, and is fitted to no case, but wasn't built blind to any. Growth counted, self-limited or not, at any temperature that the paper tried, unless one foreign solid stayed favoured. The figures are rev-vdW-DF2's. Its new cases are too few for a pass. Of 6 processes that grew the metal, it grew it in 3, but all of those are just old cases with one more dose. In 6 that grew an oxide or a nitride, it grew no metal, but nothing else either. For 7 precursors, its temperatures of decomposition were a mean 219 K from the published ones (42% of the absolute temperature; +162 K with its sign), or 120 K (23%; +40 K) if their carbon can become graphite, against 85 K for guessing their median. Many of the published ones are only upper bounds, and one is disputed. On the old cases, which are no test of the changes, it grew the metal in 19 of the 24 that did (RPBE in 4, and rev-vdW-DF2 in 2 if every adsorbate crowds every other), and wrongly in 3 of the 11 that didn't. It was off by 78 K (16%; +58 K) in 18 lowest reported temperatures of growth, against 47 K for guessing, and by 267 K (50%; +255 K) in 8 of decomposition, or 126 K (24%; +37 K) with graphite, against 86 K. Temperatures outside 50 to 650 °C count as those ends, and without graphite 9 of the 15 precursors didn't decompose below 650 °C. Most of the processes that grew the metal burn the ligands of Ru, Rh or Ir, and none confirms the model's growth from a chloride, or of a silicide or an aluminide.", "Against the tabulated enthalpies of 26 whole reactions of 12 precursors (halides, carbonyls and RuO₄), for each molecule of precursor, the mean absolute error was 1.57 eV (47% of the mean size) in rev-vdW-DF2, 1.59 (47%) in r²SCAN+rVV10, 1.94 (57%) in optB88-vdW and 1.76 (52%) in RPBE. Every one was too far uphill in every method, so the methods' spread doesn't show this error. VASP repeated three of them in all but RPBE, and was a further 0.05 to 0.36 eV uphill (2% to 13% of the error). In rev-vdW-DF2, 93 differences between them of over 0.3 eV (5.1 on average) were 15% off, and 95% had the right sign. So rev-vdW-DF2 missed our pass mark (0.5 eV and 15%). For 3 that burn two precursors' ligands, the mean absolute error was 5.53 eV (8.9% of the mean size) in rev-vdW-DF2, 4.46 (7.1%) in r²SCAN+rVV10, 5.67 (9.1%) in optB88-vdW and 4.88 (7.8%) in RPBE. So rev-vdW-DF2 missed our pass mark (the same).", "Against 15 barriers of small molecules on Ru, Rh, Ir and NiAl, derived from measurements (three are those of functionals that match molecular beams, one of them RPBE), the mean absolute error was 0.41 eV (46% of the mean size) in rev-vdW-DF2, 0.50 (55%) in r²SCAN+rVV10, 0.35 (39%) in optB88-vdW and 0.16 (18%) in RPBE. On average rev-vdW-DF2 put the 7 from the gas 0.56 eV (77%) too low, the 5 splittings on the surface 0.29 eV (31%) too low and the 3 recombinations 0.28 eV (22%) too high. In rev-vdW-DF2, 29 differences between them of over 0.2 eV (0.87 on average) were 58% off, and 86% had the right sign. So rev-vdW-DF2 missed our pass mark (0.2 eV and 25%, with differences under 50% off and 85% right in sign). RPBE met it. Trends between faces are barely tested. No measured case had a halogen, a precursor or a large ligand, or was on Mo or a silicide.", "Against 9 binding energies of H, O and small molecules on Ru, Rh and Ir, derived from measurements, the mean absolute error was 0.33 eV (29% of the mean size) in rev-vdW-DF2, 0.49 (43%) in r²SCAN+rVV10, 0.33 (29%) in optB88-vdW and 0.29 (25%) in RPBE. In rev-vdW-DF2, all of them were too strong. RPBE's error is mostly that of NH₃ and two alkanes, which it binds too weakly or not at all. In rev-vdW-DF2, 7 differences between them of over 0.2 eV (0.61 on average) were 25% off, and 100% had the right sign. So rev-vdW-DF2 missed our pass mark (0.2 eV and 25%, with differences under 50% off and 85% right in sign). Trends between faces are barely tested. No measured case had a halogen, a precursor or a large ligand, or was on Mo or a compound."], "this_network": {"fragments": 29, "steps": {"with a saddle": 33, "with no saddle on their lowest proposed path": 3, "with an estimated top": 2, "dropped, since a fragment of theirs falls apart by itself": 1}, "layers": 7}, "how_steps_are_given": "Each functional's list is the reaction energy and the barrier (electronic, in eV), and log10 of the rate constant per second at 200, 300 and 400 °C. All are for the bare face, and count from reactants that lie apart, so crowding changes them. A rate is the constant times each reactant's coverage, and a landing's is for one site at its dose's pressure. The bonds and the prefactor are rev-vdW-DF2's, and the prefactor goes with the electronic barrier at 300 °C. The lists of fastest steps rank only scissions, chosen transfers and desorption, and not additions or most other reverse steps, which may be faster.", "cycle": {"simulation": "rev-vdW-DF2's at 50 °C", "outcome": "unlimited growth, off the film's composition", "its last cycle's balance for each Mo atom, to two figures, without traces but with side reactions, which an endless supply of gas can make huge": "1.1 [MoF5]2(g) + 3.7 MoF5(g) → Mo(s) + 5 MoF6(g)", "doubt": "For its gases to leave at 50 °C, the model's crowding has to weaken their binding: MoF6's by at least 1.4 eV. On a real face they may stay, or react in another way.", "route": "One closed route along that cycle's net flows, for one unit of Mo. Others run beside it, so its net reaction needn't be the balance. On balance this route takes up no Si2H6.", "net": {"reaction": "3 [MoF5]2(g) → Mo(s) + 5 MoF6(g)", "electronic energy, and free energy at 200, 300 and 400 °C with each gas at 1 bar, in eV": {"rev-vdW-DF2": [-0.24, -1.09, -1.23, -1.37], "r²SCAN+rVV10": [1.46, 0.62, 0.47, 0.33], "optB88-vdW": [0.3, -0.54, -0.69, -0.83], "RPBE": [-0.28, -1.12, -1.27, -1.41]}, "agreement": "The functionals disagree on the sign at 300 °C, where they differ by up to 1.74 eV, or 190% of its mean size.", "by_other_methods": {"about": "Enthalpy at 298 K, partly from measurement. The gases and the solid's free atoms are in each method, in Gaussians, with rev-vdW-DF2's vibrations. The atoms condense by their elements' measured enthalpies of sublimation (CRC Handbook, 2000), and a compound forms from its elements in rev-vdW-DF2. It has no spin–orbit coupling, whose lowering of a heavy atom would put deposition further downhill. No rate or simulation uses it. Against the tabulated enthalpies of 12 reductions of gaseous halides and oxides by H₂, the mean absolute error was 0.46 eV (20% of the mean size) in ωB97M-V, 0.55 (23%) in ωB97M(2) and 0.35 (15%) in CCSD(T). So ωB97M-V missed our pass mark (0.5 eV and 15%). On the 26 reactions by which the slabs' methods were checked, the mean absolute error was 0.72 eV (21% of the mean size) in ωB97M-V, 0.85 (25%) in ωB97M(2) and 0.32 (9.4%) in CCSD(T). On the 3 that burn ligands, the mean absolute error was 1.68 eV (2.7% of the mean size) in ωB97M-V, 1.68 (2.7%) in ωB97M(2) and 0.32 (2.1%) in CCSD(T) (on the 1 that gave a value). No scored case had Rh or Ir.", "enthalpy_at_25_°C_eV": {"CCSD(T)": 2.92, "ωB97M-V": 3.06, "ωB97M(2)": 2.49}}}, "doses": [{"dose": "MoF5", "sum": "3 [MoF5]2(g) → Mo(s) + 5 MoF6(g)", "steps": [{"step": "[MoF5]2(g) → 2 MoF5*", "times": "3", "rev-vdW-DF2": [-4.43, 0.0, 0.2, -1.7, -3.0], "r²SCAN+rVV10": [-5.47, 0.0, 2.9, 0.8, -0.9], "optB88-vdW": [-4.58, 0.0, 1.1, -0.9, -2.3], "RPBE": [-3.0, 0.0, -6.3, -7.0, -7.5]}, {"step": "MoF5* → MoF4* + F*", "note": "In DFT further bonds parted beyond its top.", "rev-vdW-DF2": [-0.96, 0.16, 10.9, 11.2, 11.4], "r²SCAN+rVV10": [-0.97, 0.27, 9.8, 10.3, 10.6], "optB88-vdW": [-0.94, 0.16, 10.9, 11.2, 11.4], "RPBE": [-1.08, 0.19, 10.5, 10.9, 11.1], "bonds_at_the_saddle": "Mo–F 2.96 Å", "log10_prefactor": 12.6}, {"step": "MoF4* → MoF3* + F*", "rev-vdW-DF2": [-1.14, 0.09, 11.4, 11.6, 11.7], "r²SCAN+rVV10": [-0.86, 0.23, 9.9, 10.3, 10.6], "optB88-vdW": [-1.03, 0.1, 11.3, 11.5, 11.6], "RPBE": [-1.03, 0.24, 9.8, 10.3, 10.6], "bonds_at_the_saddle": "Mo–F 2.27 Å", "log10_prefactor": 12.3}, {"step": "MoF3* → MoF2* + F*", "note": "In DFT further bonds parted beyond its top.", "rev-vdW-DF2": [-0.35, 0.06, 12.3, 12.5, 12.5], "r²SCAN+rVV10": [-0.31, 0.1, 12.0, 12.1, 12.3], "optB88-vdW": [-0.5, 0.04, 12.5, 12.6, 12.7], "RPBE": [-0.39, 0.02, 12.8, 12.8, 12.8], "bonds_at_the_saddle": "Mo–F 2.65 Å", "log10_prefactor": 13.0}, {"step": "MoF2* → MoF* + F*", "note": "Its lowest proposed path had no saddle. Any further barrier is the height of a pose on that path over the lowest one.", "rev-vdW-DF2": [-2.16, 0.0, 13.0, 13.1, 13.1], "r²SCAN+rVV10": [-2.35, 0.0, 13.0, 13.1, 13.1], "optB88-vdW": [-2.0, 0.0, 13.0, 13.1, 13.1], "RPBE": [-2.42, 0.0, 13.0, 13.1, 13.1], "log10_prefactor": 13.1}, {"step": "MoF* → Mo* + F*", "rev-vdW-DF2": [0.08, 0.64, 5.5, 6.7, 7.5], "r²SCAN+rVV10": [0.02, 0.63, 5.7, 6.8, 7.6], "optB88-vdW": [0.08, 0.65, 5.4, 6.6, 7.4], "RPBE": [0.11, 0.72, 4.7, 6.0, 6.9], "bonds_at_the_saddle": "Mo–F 2.05 Å", "log10_prefactor": 12.3}, {"step": "MoF5* + F* → MoF6*", "times": "5", "rev-vdW-DF2": [1.19, -2.5, 0.3, 2.4], "r²SCAN+rVV10": [1.44, 1.87, -6.2, -2.7, -0.2], "optB88-vdW": [1.14, 1.49, -2.1, 0.6, 2.6], "RPBE": [0.88, 1.28, 0.1, 2.5, 4.2], "bonds_at_the_saddle": "Mo–F 3.31 Å", "log10_prefactor": 13.8}, {"step": "MoF6* → MoF6(g)", "times": "5", "rev-vdW-DF2": [2.46, 2.46, -10.7, -6.3, -3.2], "r²SCAN+rVV10": [3.16, 3.16, -18.1, -12.4, -8.4], "optB88-vdW": [2.69, 2.69, -13.1, -8.3, -4.9], "RPBE": [1.92, 1.92, -4.9, -1.5, 0.8], "log10_prefactor": 15.3}, {"step": "Mo* → Mo(s)", "reaction_energy_eV": {"rev-vdW-DF2": -0.7, "r²SCAN+rVV10": -0.64, "optB88-vdW": -0.71, "RPBE": -0.48}}]}]}, "competing_reactions": {"fastest_steps_of_each_reactant_and_ligand": {"MoF5*": [{"step": "MoF5* → MoF4* + F*", "values": "as above"}, {"step": "MoF5* + Si* → MoF4* + SiF*", "note": "In DFT further bonds parted beyond its top.", "rev-vdW-DF2": [-0.33, 7.4, 8.5, 9.2], "r²SCAN+rVV10": [-0.37, 0.97, 3.0, 4.8, 6.1], "optB88-vdW": [-0.29, 0.57, 7.3, 8.3, 9.1], "RPBE": [-0.42, 0.65, 6.4, 7.6, 8.5], "bonds_at_the_saddle": "Mo–F 2.06 Å, F–Si 2.10 Å", "log10_prefactor": 13.3}, {"step": "MoF5* + SiH3* → MoF4* + SiH3F*", "note": "Its lowest proposed path had no saddle. Any further barrier is the height of a pose on that path over the lowest one. In DFT further bonds parted beyond its top.", "rev-vdW-DF2": [0.16, 0.47, 6.8, 7.6, 8.2], "r²SCAN+rVV10": [0.3, 0.84, 2.8, 4.3, 5.4], "optB88-vdW": [0.18, 0.62, 5.1, 6.3, 7.0], "RPBE": [0.08, 0.67, 4.6, 5.8, 6.7], "log10_prefactor": 11.7}, {"step": "MoF5* → MoF5(g)", "rev-vdW-DF2": [2.75, 2.75, -10.2, -5.3, -1.9], "r²SCAN+rVV10": [3.41, 3.41, -17.3, -11.1, -6.8], "optB88-vdW": [2.87, 2.87, -11.5, -6.4, -2.8], "RPBE": [1.73, 1.73, 0.6, 3.7, 5.8], "log10_prefactor": 18.9}], "Si2H6*": [{"step": "Si2H6* → Si2H6(g)", "rev-vdW-DF2": [0.39, 0.39, 11.4, 12.0, 12.3], "r²SCAN+rVV10": [0.38, 0.38, 11.6, 12.1, 12.4], "optB88-vdW": [0.46, 0.46, 10.7, 11.3, 11.8], "RPBE": [-0.21, 0.0, 13.0, 13.1, 13.1], "log10_prefactor": 15.4}, {"step": "Si2H6* → SiH3SiH2* + H*", "rev-vdW-DF2": [-1.16, 0.42, 8.3, 8.9, 9.4], "r²SCAN+rVV10": [-1.33, 0.43, 8.2, 8.8, 9.3], "optB88-vdW": [-1.14, 0.5, 7.4, 8.2, 8.8], "RPBE": [-1.17, 0.47, 7.7, 8.4, 9.0], "bonds_at_the_saddle": "Si–H 1.65 Å", "log10_prefactor": 12.6}, {"step": "Si2H6* → 2 SiH3*", "note": "Its top is the highest of several saddles.", "rev-vdW-DF2": [-1.29, 0.57, 6.0, 7.0, 7.7], "r²SCAN+rVV10": [-1.45, 0.52, 6.5, 7.4, 8.1], "optB88-vdW": [-1.28, 0.67, 5.0, 6.2, 7.0], "RPBE": [-1.35, 0.73, 4.2, 5.6, 6.5], "bonds_at_the_saddle": "Si–Si 2.58 Å", "log10_prefactor": 12.0}]}, "the_precursor_alone": {"about": "One dose and purge of the precursor on the clean face at 400 °C, in rev-vdW-DF2's simulation.", "gases_given_off_less_taken_up_per_nm2": {"MoF5(g)": -7600, "MoF6(g)": 3900, "MoF4(g)": 3600, "SiF4(g)": 7.9, "MoF3(g)": 0.17}, "left_on_each_nm2": {"F*": 13}, "one_of_its_routes": "MoF5(g) → 1/2 MoF6(g) + 1/2 MoF4(g)", "steps": [{"step": "MoF5(g) → MoF5*", "rev-vdW-DF2": [-2.75, 0.0, 3.8, 3.7, 3.7], "r²SCAN+rVV10": [-3.41, 0.0, 3.6, 3.7, 3.7], "optB88-vdW": [-2.87, 0.0, 3.8, 3.7, 3.7], "RPBE": [-1.73, 0.0, 3.8, 3.7, 3.7]}, {"step": "MoF5* → MoF4* + F*", "times": "1/2", "values": "as above"}, {"step": "MoF5* + F* → MoF6*", "times": "1/2", "values": "as above"}, {"step": "MoF6* → MoF6(g)", "times": "1/2", "values": "as above"}, {"step": "MoF4* → MoF4(g)", "times": "1/2", "rev-vdW-DF2": [2.98, 2.98, -12.3, -7.0, -3.2], "r²SCAN+rVV10": [3.36, 3.36, -16.3, -10.3, -6.1], "optB88-vdW": [3.02, 3.02, -12.7, -7.3, -3.5], "RPBE": [1.91, 1.91, -0.9, 2.4, 4.8], "log10_prefactor": 19.2}]}, "by_thermodynamics": {"about": "Each reactant's most favourable overall reaction by itself or with the film, whatever its rate, among the calculated solids and this network's gases, by rev-vdW-DF2's free energy at 300 °C.", "MoF5": {"reaction": "1.321 MoSi2(s) + MoF5(g) → 0.4643 Mo5Si3(s) + 5/4 SiF4(g)", "electronic energy, and free energy at 200, 300 and 400 °C with each gas at 1 bar, in eV": {"rev-vdW-DF2": [-5.12, -5.05, -5.04, -5.03], "r²SCAN+rVV10": [-5.42, -5.34, -5.33, -5.32], "optB88-vdW": [-5.24, -5.17, -5.16, -5.15], "RPBE": [-4.7, -4.63, -4.62, -4.61]}, "agreement": "The functionals agree on the sign at 300 °C, where they differ by up to 0.71 eV, or 14% of its mean size."}, "Si2H6": {"reaction": "Si2H6(g) → 2 Si(s) + 3 H2(g)", "electronic energy, and free energy at 200, 300 and 400 °C with each gas at 1 bar, in eV": {"rev-vdW-DF2": [-0.58, -1.56, -1.74, -1.92], "r²SCAN+rVV10": [-0.48, -1.46, -1.64, -1.82], "optB88-vdW": [-0.52, -1.49, -1.67, -1.86], "RPBE": [-0.12, -1.1, -1.28, -1.46]}, "agreement": "The functionals agree on the sign at 300 °C, where they differ by up to 0.46 eV, or 29% of its mean size."}}, "decomposition_in_the_gas": {"method": "Single points in Gaussian bases in our DFT code, on PBE0-D3(BJ) structures, for the single steps that a search with the learned potential OrbMol-v2 found likeliest. Saddles have transition-state theory's rates, and bonds that break without one a ceiling, from rejoining at every collision. The rates are for 10 Pa of the vapour in 100 Pa of N2, and are forward ones alone, so less is lost where the products rejoin. Surfaces, chains and routes of several steps aren't counted, and can be far faster. Against 5 measured rates of silanes' and aluminium alkyls' eliminations at high pressure, the rates were off by a mean factor of 18.1 in ωB97M-V, 19.8 in PBE0-D3(BJ) and 86.0 in r²SCAN-D4. As free-energy barriers, in ωB97M-V, 8 differences between them of over 0.2 eV (0.68 on average) were 29% off, and 100% had the right sign. So ωB97M-V missed our pass mark (tenfold, with differences under 50% off and 85% right in sign). No transition metal's rate was checked, nor the slowing at low pressure. These rates aren't in the simulation.", "MoF5": {"fastest_at_400_°C": "MoF5 → MoF4 + F", "log10 of a ceiling on the calculated channels' forward rate per second at 200, 300 and 400 °C": {"ωB97M-V": [-25.5, -18.1, -12.9], "PBE0-D3(BJ)": [-25.1, -17.8, -12.7], "r²SCAN-D4": [-29.7, -21.5, -15.8], "ωB97M(2)": [-26.7, -18.9, -13.6], "CCSD(T)": [-25.3, -17.9, -12.8]}, "notes_on_the_results": {"doubts": ["The splitting of Mo2F10 or Mo3F15 isn't counted as decomposition. In ωB97M-V, 0.483% of the formula units in 10 Pa are single MoF5 at 100 °C, and 100% at 400 °C. The total lacks their reactions with each other, and the oligomers' own channels."]}}, "Si2H6": {"fastest_at_400_°C": "Si2H6 → SiH4 + SiH2", "doubts": ["Some of these results are doubtful; see the notes after them."], "log10 of the calculated channels' forward rate per second at 200, 300 and 400 °C": {"ωB97M-V": [-7.6, -3.8, -1.2], "PBE0-D3(BJ)": [-9.8, -5.4, -2.5], "r²SCAN-D4": [-9.9, -5.5, -2.6], "ωB97M(2)": [-8.0, -4.1, -1.5], "CCSD(T)": [-8.0, -4.1, -1.5]}, "notes_on_the_results": {"doubts": ["This molecule is one of the check's. At 327 °C and high pressure, ωB97M-V's rate for single molecules is 25 times too fast."]}}}}, "simulated_growth": {"about": "Simulated every 25 °C. Growth is the metal's atoms a nm² in the last cycle, and counts from 0.15. It's unlimited, as in chemical vapour deposition, if it's over 30 or if a dose of the precursor by itself still deposits over a quarter as much after 200 to 1,900 s of it, on the shared steps, which lack any traps or routes that this cycle's add. That deposit may then still be changing, by tenfold or more. What one reactant deposits otherwise is named at about that share, and etching is a net loss of the metal. Such rates assume an endless supply of gas. Self-limited growth needn't be saturated, since the cycle may clear the residues that stop a reactant by itself. A window is where growth is self-limited, the metal's share of the deposit is within 9 at.% of the film's, the precursor doesn't go on depositing with its residues, and no foreign solid is named. One is named only if it's favoured at the end of every dose (in unlimited growth, of the precursor's), among the elements and the incomplete set of compounds, nearly all binary, that were calculated. The face also has to hold over one atom a nm² of each of its foreign elements, even if only in whole ligands, so a solid may be favoured within a window too. Of several, the one that gains most for each of its atoms is named, though another may be more stable. Where the cycles swing, and no solid passes that test in all of them, one that passes it in over half of them is named. All four functionals put every checked deposition from a halide, a carbonyl or RuO4 too far uphill, by about half of its enthalpy's mean size, so a lack of growth, or etching, may be false even where they agree.", "doubt": "Any metal from the precursor by itself grows at this compound face's rates, though it would soon cover the face, so such growth may be false. MoF4 leaves as fast as its vapour pressure in the model allows at 100 to 175 °C in rev-vdW-DF2; 200 to 275 °C in r²SCAN+rVV10; 150 to 275 °C in optB88-vdW. That rate is an upper bound, and the pressure can be several powers of ten off, so any etching, onset or end of growth there is unsure. Growth counts as self-limited at 525 to 650 °C in rev-vdW-DF2; 275 to 650 °C in r²SCAN+rVV10; 325 to 650 °C in optB88-vdW, though it's unlimited at a lower temperature. Only thresholds tell the two apart, so it may still rise in step with the dose. In rev-vdW-DF2 at 400 °C a dose converts or removes nearly all of the main solid in the one layer within reach, so with a deeper reach it might go on. Near or below the simulated amounts of F* and Si*, DFT's layers rebuild the face or react, so their saturation is unsure, and a real face may go on reacting.", "rev-vdW-DF2": {"°C": [100, 150, 200, 250, 300, 350, 400], "Mo in a cycle": [2100, 3100, 2000, 1200, 670, 270, 70], "Si in a cycle": [0, 0, 0.24, 65, 620, 540, 140], "Mo from the precursor alone": [2100, 3100, 2000, 1200, 660, 260, 58]}, "r²SCAN+rVV10": {"outcomes": {"50 to 100 °C": "no growth of MoSi2", "125 to 250 °C": "unlimited growth, off the film's composition", "300 to 650 °C": "self-limited growth; a dose converts or removes nearly all of the main solid within reach, so the amounts may depend on that assumed depth"}, "°C": [100, 150, 200, 250, 300, 350, 400], "Mo in a cycle": [0.072, 1.7, 11, 14, 2.7, 3.2, 4.2], "Si in a cycle": [0, 0, 0.0065, 0.74, 5.4, 6.4, 8.5], "Mo from the precursor alone": [0.072, 1.7, 11, 13, 0, 0, 0], "where_the_layer_swings_from_cycle_to_cycle_so_that_the_last_ones'_mean_is_given": "275 °C", "at_100_°C_where_the_cycles_give_no_growth": {"left_on_each_nm2": {"F*": 17, "H*": 9.7, "SiF3*": 4.9}, "most_limiting_step": "MoF6* → MoF6(g), in the dose and purge of MoF5. Its barrier on the bare face is 3.16 eV. Made ten times faster both ways, it raises the growth a few cycles later from 0.072 to 0.55, the most of 6 tried that pile up no residue. Over the last 20 of 200 more cycles the mean growth is 0.55 with that haste, and 0.072 without."}}, "optB88-vdW": {"outcomes": {"50 to 250 °C": "unlimited growth, off the film's composition", "275 to 300 °C": "unlimited growth; a dose converts or removes nearly all of the main solid within reach, so the amounts may depend on that assumed depth", "325 to 650 °C": "self-limited growth; a dose converts or removes nearly all of the main solid within reach, so the amounts may depend on that assumed depth"}, "°C": [100, 150, 200, 250, 300, 350, 400], "Mo in a cycle": [160, 760, 640, 310, 7.1, 6.7, 9.3], "Si in a cycle": [0, 0, 0.054, 28, 14, 13, 19], "Mo from the precursor alone": [160, 760, 640, 310, 2.2, 0.59, 0.44]}, "RPBE": {"outcomes": {"50 to 375 °C": "no growth of MoSi2", "400 to 475 °C": "etching", "500 to 650 °C": "etching; a dose converts or removes nearly all of the main solid within reach, so the amounts may depend on that assumed depth"}, "°C": [100, 150, 200, 250, 300, 350, 400], "Mo in a cycle": [0, 0, 0, 0, 0, -0.021, -0.27], "Si in a cycle": [0, -0.023, -0.026, -0.006, 0, -0.043, -0.53], "Mo from the precursor alone": [0, 0, 0, 0, 0, -0.01, "etches all within reach"], "still_changing_in_the_last_cycle": "150 and 250 °C", "where_the_film_loses_almost_only_Si,_which_can't_last": "125 and 200 to 225 °C", "at_375_°C_where_the_cycles_give_no_growth": {"left_on_each_nm2": {"F*": 7.5, "H*": 0.31, "MoF*": 0.26, "SiF3*": 0.055}}}, "rev-vdW-DF2, if every adsorbate crowds every other": {"50 to 600 °C": "unlimited growth, off the film's composition", "625 °C": "etching", "650 °C": "etching; a dose converts or removes nearly all of the main solid within reach, so the amounts may depend on that assumed depth"}, "rev-vdW-DF2, if a metal atom can join or leave the film with one halogen, as at a kink": {"50 to 300 °C": "unlimited growth, off the film's composition", "325 to 375 °C": "unlimited growth", "400 to 500 °C": "unlimited growth; a dose converts or removes nearly all of the main solid within reach, so the amounts may depend on that assumed depth", "525 to 650 °C": "self-limited growth; a dose converts or removes nearly all of the main solid within reach, so the amounts may depend on that assumed depth"}}, "one_simulated_cycle": {"about": "Cycle 100 of rev-vdW-DF2's simulation at 50 °C, on each nm². Only the largest amounts are given.", "doses": [{"dose": "MoF5", "gases_given_off_less_taken_up": {"MoF6(g)": 160, "MoF5(g)": -120, "[MoF5]2(g)": -36, "[MoF5]3(g)": -0.33}, "left_after_its_purge": {"F*": 12, "H*": 9.7, "SiF3*": 4.9}, "change_in_solids": {"Mo(s)": 32}}, {"dose": "Si2H6", "gases_given_off_less_taken_up": {}, "left_after_its_purge": {"F*": 12, "H*": 9.7, "SiF3*": 4.9}, "change_in_solids": {}}]}, "simulated_window_up_to_400_°C": {"rev-vdW-DF2": "none", "r²SCAN+rVV10": "275 to 400 °C", "optB88-vdW": "325 to 400 °C", "RPBE": "none", "agreement": "The functionals disagree on whether there is one.", "rev-vdW-DF2, if every adsorbate crowds every other": "none", "rev-vdW-DF2, if a metal atom can join or leave the film with one halogen, as at a kink": "none"}}